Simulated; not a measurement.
{"fragment": "cyclo[CH(SiH3)CHCHCHCH]", "formula": "SiC5H8", "face": "TaSi₂(10-12)", "about": "Part of a network of reactions for the thermal atomic layer deposition of TaSi2 on itself. The slab was cut from the crystal at rev-vdW-DF2's lattice (a = 4.800, c = 6.586 Å), and is 7.6 Å thick, with its lowest 52% of atoms held and Si outermost. In rev-vdW-DF2 it had the lowest surface energy of 24 endings of 6 low-index faces that aren't polar, each in its smallest cell, at chemical potentials midway between those of the film's equilibria with its two neighbouring solids. In rev-vdW-DF2's tests of this slab with Cl, CO and an adatom, a finer k-mesh than the energies' moved an energy of adsorption by up to 0.009 eV (0.6%), a wider cell (where the site was the same) by 0.01 eV (0.7%), and more held layers by 0.06 eV (3.8%), where the percentages are of those energies' mean size.", "method": "Plane-wave PAW DFT. rev-vdW-DF2 made the structures and vibrations, from starts that learned potentials proposed, and r²SCAN+rVV10, optB88-vdW and RPBE are single points on those structures. optB88-vdW is close kin to rev-vdW-DF2, so their agreement shows little, and RPBE has no dispersion, so it binds large fragments too weakly. A star marks what is adsorbed. Each fragment is alone in its cell on a clean face, where a film that grows is crowded and rough. Energies are electronic, with no zero-point energy unless they say so. The slab is Ta27Si60, with its lowest 45 atoms held, in a cell of 1.53 nm² by 25 Å, with a dipole correction. Its k-mesh is 2×2 shifted for structures and 3×3 shifted for energies, which are extrapolated from a Gaussian smearing of 0.2 eV. Each energy had a search for lower electronic states. rev-vdW-DF2's also tested for a magnet, and the other methods have spin only where it found one. Free molecules and solids were relaxed in rev-vdW-DF2 too, in cells and meshes of their own, and each method has one cutoff for them and the slab. Atoms count as bonded within 1.22 times the sum of their covalent radii plus 0.1 Å, and hollows of different stacking aren't told apart. Wavenumbers are with the slab held still, so by the reduced mass the stretch of a bond to one of its atoms is too low, by up to about half where that atom is much the lighter.", "search": "The learned potential PET-MAD relaxed 112 starts, which were made by bringing the free molecule down onto the face, and as that could put its centre on the slab, 72 more that were docked. It then tried 96 changes to the lowest. Another learned potential relaxed 144 more starts. DFT relaxed 5 of the proposed structures.", "known_errors": ["Against 9 binding energies of H, O and small molecules on Ru, Rh and Ir, derived from measurements, the mean absolute error was 0.33 eV (29% of the mean size) in rev-vdW-DF2, 0.49 (43%) in r²SCAN+rVV10, 0.33 (29%) in optB88-vdW and 0.29 (25%) in RPBE. In rev-vdW-DF2, all of them were too strong. RPBE's error is mostly that of NH₃ and two alkanes, which it binds too weakly or not at all. In rev-vdW-DF2, 7 differences between them of over 0.2 eV (0.61 on average) were 25% off, and 100% had the right sign. So rev-vdW-DF2 missed our pass mark (0.2 eV and 25%, with differences under 50% off and 85% right in sign). Trends between faces are barely tested. No measured case had a halogen, a precursor or a large ligand, or was on Mo or a compound.", "A random 75 early fragments were searched again, about three times as hard and from another seed. In rev-vdW-DF2 that found a state over 0.1 eV lower (3% of a mean formation energy) in 6 of them, by at most 0.8 eV. The larger ones among them had had about 50 to 65 starts on PET-MAD, where later ones have 112."], "first_starts_that_became_something_else_on_PET-MAD": {"cyclo[CH(SiH2)CHCHCHCH]* + H*": 6, "(Cp)* + SiH2* + H*": 1, "(Cp)* + SiH3*": 1}, "adsorption_energy_eV": {"reaction": "cyclo[CH(SiH3)CHCHCHCH](g) → cyclo[CH(SiH3)CHCHCHCH]*", "rev-vdW-DF2": -1.15, "r²SCAN+rVV10": -1.33, "optB88-vdW": -1.11, "RPBE": 0.08, "range": "1.41 eV, 154% of their mean size (0.22 eV without RPBE)", "signs": "differ, but only by RPBE's"}, "formation_energy_eV": {"reaction": "SiH4(g) + 5 CH4(g) → cyclo[CH(SiH3)CHCHCHCH]* + 8 H2(g)", "rev-vdW-DF2": 4.84, "r²SCAN+rVV10": 5.43, "optB88-vdW": 4.86, "RPBE": 6.75, "range": "1.91 eV, 35% of their mean size (0.59 eV without RPBE)", "signs": "agree"}, "desorption": {"about": "Whole, by detailed balance with an ideal gas, assuming that every collision sticks with no barrier, on 15 sites a nm². It may react sooner. The adsorbate's atoms vibrate harmonically on a rigid slab, with imaginary modes and those under 50 cm⁻¹ raised to that, which understates the entropy of what is loosely bound.", "°C": [200, 300, 400], "rev-vdW-DF2_zero_point_change_on_adsorbing_eV": 0.02, "free_energy_of_adsorption_at_10_Pa_eV": {"rev-vdW-DF2": [0.28, 0.57, 0.86], "r²SCAN+rVV10": [0.09, 0.39, 0.68], "optB88-vdW": [0.32, 0.61, 0.9]}, "log10_rate_constant_per_s": {"rev-vdW-DF2": [6.9, 8.9, 10.3], "r²SCAN+rVV10": [4.9, 7.3, 8.9], "optB88-vdW": [7.3, 9.3, 10.6], "range": [2.4, 2.0, 1.7]}, "unbound_at_this_structure_or_too_weakly_bound_for_a_rate_in": ["RPBE"]}, "in_rev-vdW-DF2": {"bonded": "C to 1 Si (×2); C to 1 Ta (×2)", "bonds_to_the_slab_Å": {"C7–Si(s)": [1.96], "C9–Ta(s)": [2.54], "C11–Ta(s)": [2.58], "C13–Si(s)": [1.93]}, "own_bonds_Å": {"Si1–H2": 1.49, "Si1–H3": 1.49, "Si1–H4": 1.49, "Si1–C5": 1.89, "C5–C7": 1.56, "C7–C9": 1.5, "C9–C11": 1.38, "C5–C13": 1.56, "C11–C13": 1.51}, "bader_charge_e": -1.28, "bader_charges_e": {"Si1": 2.65, "C5": -0.64, "C7": -0.56, "C9": -0.17, "C11": -0.17, "C13": -0.59}, "work_function_eV": {"clean": 4.94, "with_it": 4.54}, "d_band_centre_of_the_bonded_atoms_when_clean_eV": 0.62, "largest_move_of_a_slab_atom_Å": 0.33, "wavenumbers_cm-1": "58 87 137 141 162 206 222 237 390 521 544 576 651 695 726 741 775 833 880 885 895 919 922 927 988 1024 1065 1073 1142 1161 1199 1216 1289 1447 2150 2158 2161 2910 2913 2933 3083 3113", "poses_and_their_eV_above_it_on_the_structures_mesh": [["C to 1 Si (×2); C to 1 Ta (×2)", 0.0], ["C to 1 Si (×2); C to 1 Ta (×2)", 0.03], ["Si to 1 Si and 2 Ta; H to 1 Ta (×2)", 0.08]], "structure_Å": "Si1 0.00 0.00 4.01; H2 0.31 1.24 4.78; H3 -1.37 -0.47 4.36; H4 1.01 -1.05 4.34; C5 0.08 0.40 2.16; H6 -0.16 -0.53 1.62; C7 -0.93 1.54 1.83; H8 -1.73 1.67 2.58; C9 -0.07 2.76 1.69; H10 -0.46 3.77 1.81; C11 1.28 2.44 1.68; H12 2.09 3.16 1.81; C13 1.50 0.95 1.79; H14 2.29 0.67 2.51; Si(s) -1.80 1.36 0.07; Ta(s) 0.55 2.74 -0.78; Si(s) 1.98 0.57 -0.04"}, "doubts": ["Some of these results are doubtful; see the notes after them."], "notes_on_the_results": {"doubts": ["In DFT 2 of its 5 starts didn't stay whole, and the lowest of those became cyclo[CH(SiH2)CHCHCHCH]* + H*, so this minimum may be a high and short-lived one, whose energy is no guide to how strongly the face binds it."]}, "run_times": ["a search for a fragment's poses with the learned potential PET-MAD (101 atoms): 1,249 s on 16 vCPUs (AMD EPYC).", "relaxations with a learned potential, and not DFT (101 atoms): 26 s on one shared H100.", "rev-vdW-DF2 relaxation of a slab, 7 runs (87 to 101 atoms): 36 to 419 s each on 16 vCPUs (AMD EPYC, Intel Xeon).", "rev-vdW-DF2 single point on a slab, with a search for lower electronic states, 3 runs (87 to 101 atoms): 24 to 882 s each on 16 vCPUs (AMD EPYC, Intel Xeon).", "r²SCAN+rVV10 single point on a slab, with a search for lower electronic states, 2 runs (87 to 101 atoms): 135 to 597 s each on 16 vCPUs (AMD EPYC, Intel Xeon).", "optB88-vdW single point on a slab, with a search for lower electronic states, 2 runs (87 to 101 atoms): 43 to 80 s each on 16 vCPUs (AMD EPYC).", "RPBE single point on a slab, with a search for lower electronic states, 2 runs (87 to 101 atoms): 48 to 165 s each on 16 vCPUs (AMD EPYC, Intel Xeon).", "rev-vdW-DF2 force constants of an adsorbate by finite differences in the DFT code, 3 runs (101 atoms): 426 to 845 s each on 16 vCPUs (AMD EPYC, Intel Xeon)."]}